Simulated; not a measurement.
{"formula": "LiSmGe2", "space_group": "Pnma", "property": "plasma frequency and Fermi velocity", "method": {"name": "r²SCAN", "program": "Our DFT code and BoltzTraP2 26.3.1", "known_error": "In our tests on 28 metals, its plasma frequencies missed the measured ones by 13% in the median and were mostly too high, most of all in the magnets Fe and FeSn, at 1.7 and 2.6 times the measured."}, "notes": ["BoltzTraP2 interpolated the bands from 315 irreducible k-points. The sums over the Fermi surface are at 300 K, without spin–orbit coupling. The plasma frequency is Drude's, unscreened. All electrons are taken to have one mean free path λ, which isn't calculated. Correlations that make electrons heavier are left out.", "The remaining notes are on the crystal's structure and ground state.", "Sm is calculated as trivalent, with its 4f electrons held in the core, so their moment and levels are left out. Its PAW file is pslibrary's, regenerated with an added f projector that was set by agreement with VASP."], "values": {"plasma_frequency_eV": 2.75, "rms_fermi_velocity_1e5_m_per_s": 4.26, "resistivity_times_mean_free_path_1e-16_ohm_m2": 29.4, "lowest_plasma_frequency_eV": 2.11, "highest_plasma_frequency_eV": 3.71, "resistivity_times_mean_free_path_along_best_axis_1e-16_ohm_m2": 17.7, "resistivity_times_mean_free_path_along_worst_axis_1e-16_ohm_m2": 44.1}, "structure": {"cell": {"a": 7.812, "b": 3.901, "c": 10.561}, "sites": [["Li", "4c", 0.0116, 0.25, 0.1082], ["Sm", "4c", 0.3621, 0.25, 0.864], ["Ge", "4c", 0.2733, 0.25, 0.5658], ["Ge", "4c", 0.346, 0.25, 0.1848]], "relaxed_in": "r²SCAN", "starting_structure": "a measured one from the Crystallography Open Database"}, "ground_state": {"method": "r²SCAN", "program": "our DFT code", "energy_above_hull_meV_per_atom": 0, "magnetic_order_without_4f_moments": "none"}, "notes_on_the_results": {"notes": ["The plasma frequency is 3.71 eV along b, 2.11 along c and 2.11 along a, with a root mean square of 2.75. On their own k-mesh, these sums have 0.32 states per eV and atom at the Fermi level.", "The resistivity times λ is 17.7 × 10⁻¹⁶ Ω m² along b, 43.9 along a and 44.1 along c, with a harmonic mean of 29.4."]}, "run_times": {"this_property": ["Our DFT code, r²SCAN single point with band energies, 5 runs (16 atoms, 144 k-points): from 17 s (bands at 126 k-points) to 30 s (bands at 320 k-points) on 16 vCPUs (AMD EPYC), summing to 1.9 min.", "BoltzTraP2, band interpolation and Boltzmann transport, 3 runs (16 atoms, 5 bands): from 3 s (54 irreducible k-points) to 4 s (315 irreducible k-points) on 4 vCPUs (AMD EPYC), summing to 10 s.", "Together these used 31 vCPU-minutes."]}}